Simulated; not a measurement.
{"formula": "Hf4O", "space_group": "Cmce", "property": "plasma frequency and Fermi velocity", "method": {"name": "r²SCAN", "program": "The DFT code and BoltzTraP2 26.3.1", "known_error": "In our tests on 28 metals, its plasma frequencies missed the measured ones by 13% in the median and were mostly too high, most of all in the magnets Fe and FeSn, at 1.7 and 2.6 times the measured."}, "notes": ["BoltzTraP2 interpolated the bands from 186 irreducible k-points. The sums over the Fermi surface are at 300 K, without spin–orbit coupling. The plasma frequency is Drude's, unscreened. All electrons are taken to have one mean free path λ, which isn't calculated. Correlations that make electrons heavier are left out."], "structure": {"cell": {"a": 6.432, "b": 11.178, "c": 5.075}, "sites": [["Hf", "8e", 0.25, 0.0806, 0.25], ["Hf", "8f", 0, 0.1674, 0.7457], ["O", "4a", 0, 0, 0]], "relaxed_in": "r²SCAN", "starting_structure": "a calculated one from the Alexandria database"}, "values": {"plasma_frequency_eV": 3.15, "rms_fermi_velocity_1e5_m_per_s": 4.0, "resistivity_times_mean_free_path_1e-16_ohm_m2": 20.4, "lowest_plasma_frequency_eV": 2.39, "highest_plasma_frequency_eV": 4.0, "resistivity_times_mean_free_path_along_best_axis_1e-16_ohm_m2": 12.9, "resistivity_times_mean_free_path_along_worst_axis_1e-16_ohm_m2": 34.2}, "ground_state": {"method": "r²SCAN", "program": "dft", "energy_above_hull_meV_per_atom": 8, "magnetic_order": "none"}, "notes_on_the_results": {"notes": ["The plasma frequency is 4.00 eV along c, 2.83 along a and 2.39 along b, with a root mean square of 3.15. On their own k-mesh, these sums have 0.43 states per eV and atom at the Fermi level.", "The resistivity times λ is 12.9 × 10⁻¹⁶ Ω m² along c, 25.0 along a and 34.2 along b, with a harmonic mean of 20.4.", "The remaining notes are on the crystal's structure and ground state.", "Another structure of this formula, one built by analogy with a form of Zr₄O, in space group R-3, lies 5 meV per atom below the crystal."]}, "run_times": {"this_property": ["r²SCAN single point with band energies, 3 runs (10 atoms, 252 k-points): from 13 s (bands at 80 k-points) to 21 s (bands at 320 k-points) on 16 vCPUs (AMD EPYC), summing to 49 s.", "BoltzTraP2, band interpolation and Boltzmann transport, 2 runs (10 atoms, 6 bands): 3 s (80 irreducible k-points) and 4 s (186 irreducible k-points) on 4 vCPUs (AMD EPYC).", "Together these used 14 vCPU-minutes."]}}